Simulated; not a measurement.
{"formula": "PtTi3S8", "space_group": "R-3m", "property": "electric field gradients and quadrupole couplings", "method": {"name": "r²SCAN+rVV10", "program": "dft", "known_error": "In our tests on 74 crystals, 83 quadrupole couplings of various elements lay typically 10% from the measured ones, and within 25% four times in five, though small ones can be far off."}, "notes": ["The gradients are for atoms at rest. Vzz is the tensor's principal value of largest size. A coupling is the size of eQVzz/h, for the isotope's tabulated quadrupole moment Q (Stone, IAEA, INDC(NDS)-0833, 2021). A site's number counts its element's sites in the structure's order.", "Spin–orbit coupling is left out, which can move the gradients at and beside Pt. In our tests it moved some heavy elements' by next to nothing, and Bi's in Bi₂Se₃ by over half."], "caution": "The crystal's structure or ground state is in some doubt; see the notes after the results.", "structure": {"cell": {"a": 6.796, "c": 17.798}, "sites": [["Pt", "3a", 0, 0, 0], ["Ti", "9e", 0.5, 0, 0], ["S", "6c", 0, 0, 0.2546], ["S", "18h", 0.1652, 0.8348, 0.0799]], "relaxed_in": "r²SCAN+rVV10", "starting_structure": "a calculated one from the Alexandria database"}, "values": {"sites": {"Pt": {"Vzz_1e21_V_per_m2": null}, "Ti": {"Vzz_1e21_V_per_m2": -2.14, "asymmetry": 0.28, "Vzz_axis": "at 30° to its shortest bond (to S)", "isotope": "49Ti", "quadrupole_coupling_size_MHz": 12.8, "highest_NQR_line_MHz": 2.72}, "S1": {"Vzz_1e21_V_per_m2": -1.86, "asymmetry": 0.0, "isotope": "33S", "quadrupole_coupling_size_MHz": 3.13, "highest_NQR_line_MHz": 1.56}, "S2": {"Vzz_1e21_V_per_m2": 13.4, "asymmetry": 0.12, "isotope": "33S", "quadrupole_coupling_size_MHz": 22.4, "highest_NQR_line_MHz": 11.2}}}, "ground_state": {"method": "r²SCAN+rVV10", "program": "dft", "energy_above_hull_meV_per_atom": 63, "magnetic_order": "none"}, "notes_on_the_results": {"notes": ["In 10²¹ V/m², Vzz comes out as −8.77 (asymmetry 0.00) at Pt. That isn't given as a value, since it's what is left of large parts that cancel, on which our codes have disagreed.", "The remaining notes are on the crystal's structure and ground state.", "The crystal's relaxation began in space group C2/m with 12 atoms in the primitive cell, and ended within 0.03 Å of the higher symmetry of space group R-3m.", "In r²SCAN+rVV10, a gap as narrow as this crystal's is often half the real one, or less."]}, "run_times": {"this_property": ["r²SCAN+rVV10 single point with electric field gradients (12 atoms, 180 k-points): 11 s on 16 vCPUs (AMD EPYC)."]}}